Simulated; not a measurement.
{"formula": "Cs3RbMg2Pb2", "space_group": "Pm", "property": "effective masses", "method": {"name": "r²SCAN without spin–orbit coupling or phonons, as the bare bands' conductivity masses, averaged over each edge's carriers at 300 K", "program": "The DFT code and BoltzTraP2 26.3.1", "known_error": "In our tests against HSE06 with spin–orbit coupling, r²SCAN's mean masses were 8% off for the electrons of 12 semiconductors and 13% off for the holes of nine, which were mostly too light."}, "notes": ["A carrier's mass is the harmonic mean over directions.", "The distance to the next band is the least at one k-point, among the states within 0.1 eV of the edge.", "Spin–orbit coupling on its heavy atoms can change the masses markedly.", "Coordinates of k are in the reciprocal axes of the conventional cell.", "The remaining notes are on the crystal's structure and ground state.", "The ground state's two gaps alone don't show whether spin–orbit coupling has inverted the bands.", "Without spin–orbit coupling, the gap in r²SCAN of a compound of Pb, Bi or Po can be far wider than the real one, as it is in PbTe and Bi₂Te₃.", "With spin–orbit coupling a gap in r²SCAN is usually too narrow, unless the bands are inverted, so it needn't be nearer the real one than the gap without."], "caution": "Some of these results are doubtful; see the notes after them.", "structure": {"cell": {"a": 7.485, "b": 6.923, "c": 7.697, "beta": 105.99}, "sites": [["Cs", "1a", 0, 0, 0], ["Cs", "1a", 0.3412, 0, 0.6681], ["Cs", "1b", 0.0759, 0.5, 0.3855], ["Rb", "1b", 0.7326, 0.5, 0.7173], ["Mg", "2c", 0.5392, 0.2495, 0.1968], ["Pb", "1a", 0.781, 0, 0.4456], ["Pb", "1b", 0.3051, 0.5, 0.9418]], "relaxed_in": "r²SCAN", "starting_structure": "a calculated one from the Open Quantum Materials Database"}, "values": {"electron_mass_mₑ": 0.16, "electron_masses_by_direction_mₑ": {"along b": 0.14, "along a": 0.16, "normal to the ab plane": 0.19}, "electron_density_of_states_mass_mₑ": 0.15, "effective_density_of_conduction_states_at_300_K_per_cm3": 1.5e+18, "conduction_bottom_at": "Γ", "distance_to_the_next_conduction_band_eV": 0.17, "hole_mass_mₑ": 2.5, "hole_masses_by_direction_mₑ": {"at 10° from [10−1]": 1.6, "along b": 2.9, "at 12° from [101]": 4.7}, "hole_density_of_states_mass_mₑ": 6.4, "effective_density_of_valence_states_at_300_K_per_cm3": 4e+20, "valence_top_at": "near k = (0.39, 0.03, −0.57)", "distance_to_the_next_valence_band_eV": 0.04}, "ground_state": {"method": "r²SCAN", "program": "dft", "energy_above_hull_meV_per_atom": 2, "magnetic_order": "none"}, "notes_on_the_results": {"notes": ["Spin–orbit coupling may invert these bands, which would make these masses false."]}, "run_times": {"this_property": ["r²SCAN single point with band energies, 2 runs (8 atoms, 72 k-points): 21 s (bands at 1 k-point) and 39 s (bands at 48 k-points) on 4 vCPUs (Intel Xeon).", "r²SCAN single point with band energies, 5 runs (8 atoms, 72 k-points): from 12 s (bands at 106 k-points) to 57 s (bands at 259 k-points) on 16 vCPUs (Intel Xeon), summing to 2.8 min.", "BoltzTraP2, band interpolation and Boltzmann transport (8 atoms, 6 bands, 655 irreducible k-points): 24 s on 4 vCPUs (AMD EPYC).", "Together these used 50 vCPU-minutes."]}}